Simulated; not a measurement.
{"formula": "Ti6AlC4", "space_group": "Cmcm", "property": "electric field gradients and quadrupole couplings", "method": {"name": "r²SCAN", "program": "dft", "known_error": "In our tests on 74 crystals, 83 quadrupole couplings of various elements lay typically 10% from the measured ones, and within 25% four times in five, though small ones can be far off."}, "notes": ["The gradients are for atoms at rest. Vzz is the tensor's principal value of largest size. A coupling is the size of eQVzz/h, for the isotope's tabulated quadrupole moment Q (Stone, IAEA, INDC(NDS)-0833, 2021). A site's number counts its element's sites in the structure's order."], "caution": "Some of these results are doubtful; see the notes after them.", "structure": {"cell": {"a": 3.117, "b": 10.381, "c": 16.431}, "sites": [["Ti", "4a", 0, 0, 0], ["Ti", "4c", 0, 0.1359, 0.25], ["Ti", "8f", 0, 0.2739, 0.5773], ["Ti", "8f", 0, 0.4653, 0.1458], ["Al", "4c", 0, 0.8397, 0.25], ["C", "8f", 0, 0.0906, 0.1209], ["C", "8f", 0, 0.361, 0.0396]], "relaxed_in": "r²SCAN", "starting_structure": "a calculated one from the Alexandria database"}, "values": {"sites": {"Ti1": {"Vzz_1e21_V_per_m2": -2.31, "asymmetry": 0.56, "isotope": "49Ti", "quadrupole_coupling_size_MHz": 13.8, "highest_NQR_line_MHz": 2.86}, "Ti2": {"Vzz_1e21_V_per_m2": 4.89, "asymmetry": 0.93, "isotope": "49Ti", "quadrupole_coupling_size_MHz": 29.2, "highest_NQR_line_MHz": 5.68}, "Ti3": {"Vzz_1e21_V_per_m2": 2.73, "asymmetry": 0.17, "isotope": "49Ti", "quadrupole_coupling_size_MHz": 16.3, "highest_NQR_line_MHz": 3.48}, "Ti4": {"Vzz_1e21_V_per_m2": 2.5, "asymmetry": 0.33, "isotope": "49Ti", "quadrupole_coupling_size_MHz": 15.0, "highest_NQR_line_MHz": 3.17}, "Al": {"Vzz_1e21_V_per_m2": 1.39, "asymmetry": 0.03, "Vzz_axis": "along a", "isotope": "27Al", "quadrupole_coupling_size_MHz": 4.94, "highest_NQR_line_MHz": 1.48}, "C1": {"Vzz_1e21_V_per_m2": -0.36, "asymmetry": 0.38}, "C2": {"Vzz_1e21_V_per_m2": -0.99, "asymmetry": 0.33}}}, "ground_state": {"method": "r²SCAN", "program": "dft", "energy_above_hull_meV_per_atom": 54, "magnetic_order": "none"}, "notes_on_the_results": {"notes": ["By Löwdin's projections, Al's p orbital along the axis of Vzz holds 0.81 electrons, and the two across it 0.95 each on average. These counts move charge from anions to cations, so they compare only between sites with like neighbours, and to about 0.03 electron. In our tests an imbalance of under 0.2 electron followed the gradient poorly.", "At Ti1, Ti2, Ti3, Ti4, C1 and C2, a coarser mesh of k-points may change the gradient by up to a quarter, or by 0.04 × 10²¹ V/m² where it is small.", "Where the asymmetry is near 1, Vzz's sign and axis say little."]}, "run_times": {"this_property": ["r²SCAN single point with electric field gradients, 2 runs (22 atoms): 16 s (441 k-points) and 39 s (720 k-points) on 16 vCPUs (AMD EPYC).", "r²SCAN single point (22 atoms, 384 k-points): 25 s on 16 vCPUs (AMD EPYC).", "Together these used 21 vCPU-minutes."]}}